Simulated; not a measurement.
{"formula": "Cu4ZnIn", "space_group": "F-43m", "property": "electric field gradients and quadrupole couplings", "method": {"name": "r²SCAN", "program": "dft", "known_error": "In our tests on 74 crystals, 83 quadrupole couplings of various elements lay typically 10% from the measured ones, and within 25% four times in five, though small ones can be far off."}, "notes": ["The gradients are for atoms at rest. Vzz is the tensor's principal value of largest size. A coupling is the size of eQVzz/h, for the isotope's tabulated quadrupole moment Q (Stone, IAEA, INDC(NDS)-0833, 2021).", "Spin–orbit coupling is left out, which can move the gradients at and beside In. In our tests it moved some heavy elements' by next to nothing, and Bi's in Bi₂Se₃ by over half."], "structure": {"cell": {"a": 6.894}, "sites": [["Cu", "16e", 0.6254, 0.6254, 0.6254], ["Zn", "4a", 0, 0, 0], ["In", "4c", 0.25, 0.25, 0.25]], "relaxed_in": "r²SCAN", "starting_structure": "a calculated one from the Alexandria database"}, "values": {"sites": {"Cu": {"Vzz_1e21_V_per_m2": -7.17, "asymmetry": 0.0, "Vzz_axis": "along ⟨111⟩", "isotope": "63Cu", "quadrupole_coupling_size_MHz": 38.2, "highest_NQR_line_MHz": 19.1}, "Zn": {"Vzz_1e21_V_per_m2": 0.0}, "In": {"Vzz_1e21_V_per_m2": 0.0}}}, "ground_state": {"method": "r²SCAN", "program": "dft", "energy_above_hull_meV_per_atom": 72, "magnetic_order": "none"}, "notes_on_the_results": {"notes": ["Among the atoms of Cu, Vzz lies along 4 different directions.", "By Löwdin's projections, Cu's d orbitals hold 9.78 electrons, and dxy + dx²−y² − (dxz + dyz)/2 − dz² is +0.01, with z along the axis of Vzz. These counts move charge from anions to cations, so they compare only between sites with like neighbours, and to about 0.03 electron. A positive imbalance makes Vzz more positive, but uneven p orbitals, which aren't counted, often outweigh it."]}, "run_times": {"this_property": ["r²SCAN single point with electric field gradients, 2 runs (6 atoms): 17 s (13×13×13 k-mesh) and 26 s (17×17×17 k-mesh) on 4 vCPUs (AMD EPYC).", "r²SCAN single point (6 atoms, 10×10×10 k-mesh): 13 s on 4 vCPUs (AMD EPYC).", "Together these used 3.7 vCPU-minutes."]}}